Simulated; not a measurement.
{"formula": "In2GeTe4", "space_group": "I-42m", "property": "electronic permittivity and Born charges", "method": {"name": "HSE06 perturbation theory, with the ions held, on the structure from r²SCAN+rVV10", "program": "dft", "known_error": "In our tests of HSE06 on 19 crystals without moments, the electronic permittivity was typically 2% from the measured one, and at worst 35% too low."}, "notes": ["HSE06, or a U, can also open a gap in a crystal that is really a metal, and an insulator's response then doesn't apply to it.", "The structure's stability wasn't tested in HSE06."], "caution": "Some of these results are doubtful; see the notes after them.", "structure": {"cell": {"a": 6.245, "c": 12.823}, "sites": [["In", "4d", 0, 0.5, 0.25], ["Ge", "2a", 0, 0, 0], ["Te", "8i", 0.2165, 0.2165, 0.3846]], "relaxed_in": "r²SCAN+rVV10", "starting_structure": "a calculated one from the Alexandria database"}, "values": {"electronic_permittivity": null, "refractive_index": null, "principal_refractive_indices": null, "birefringence": null, "reflectance_below_the_gap": null, "electronic_polarisability_Å3_per_formula_unit": null, "electronic_permittivity_tensor": null, "born_charges_e": null}, "ground_state": {"method": "r²SCAN+rVV10", "program": "dft", "energy_above_hull_meV_per_atom": 114, "magnetic_order": "none"}, "notes_on_the_results": {"notes": ["Those differ slightly, which adds to the error of any difference between the runs, and can by itself fail a check.", "The numbers that follow are only as calculated, and are too unsure to count as results. The response to a field didn't converge with the k-points of our usual mesh, and no finer one was run.", "Electronic permittivity ε∞, with the ions held: 9.28 in the plane of a and b and 8.76 along c, with a mean of 9.11. Well below the gap and above the vibrations, the mean gives a refractive index of 3.018, and the birefringence is 0.087, with the lower index for a field along c.", "Born charges in e, as means over directions: In +2.85, Ge +2.11, Te −1.95 (principal values −3.11, −2.13 and −0.62).", "The crystal has no gap in r²SCAN+rVV10, and a separate run found one of 0.27 eV in HSE06. Band gap in HSE06, with spin–orbit coupling: 0.28 eV, against 0.27 eV without it. With it the least direct gap is 1.21 eV.", "Where the gap without exact exchange is narrow or closed, as it is here, HSE06's electronic permittivity can be far off.", "The remaining notes are on the crystal's structure and ground state.", "The ground state's bands, in r²SCAN+rVV10, touch or overlap only slightly, and that functional can close a real gap."]}, "run_times": {"this_property": ["HSE06 single point (7 atoms, 32 k-points): 14 s on 16 vCPUs (AMD EPYC).", "HSE06 DFPT permittivity and Born charges with their ground state (7 atoms, 32 k-points): 9.3 min on 32 vCPUs (AMD EPYC).", "r²SCAN DFPT permittivity and Born charges with their ground state (7 atoms, 32 k-points): 2.2 min on 4 vCPUs (AMD EPYC).", "r²SCAN DFPT permittivity and Born charges with their ground state (7 atoms, 5×5×5 k-mesh, further k-points of its own for the field's response): 39 s on 16 vCPUs (AMD EPYC).", "Together these used 5.3 vCPU-hours."]}}